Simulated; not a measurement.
{"formula": "Rb2Sc2Sb2O", "space_group": "I4/mmm", "property": "band gap", "method": {"name": "HSE06, without phonons or spin–orbit coupling, but for the values that name the coupling", "program": "dft", "known_error": "In our tests on 27 semiconductors to which it gave under 1 eV, HSE06 missed the measured gap by 0.2 eV on average."}, "notes": ["The change that spin–orbit coupling makes to the gap is from HSE06 made self-consistent with it.", "The gap with the coupling is the one to compare with measurement.", "In our tests on 16 gaps under 4 eV, HSE06 with the coupling was 0.2 eV narrower than measured on average, and it can be 1 eV narrower in an ionic crystal.", "Coordinates of k are in the reciprocal axes of the conventional cell."], "values": {"band_gap_eV": 0.51, "gap_type": "direct", "valence_top_at": "zone-boundary point k = (0, 0, 1)", "conduction_bottom_at": "zone-boundary point k = (0, 0, 1)", "least_direct_gap_eV": 0.51, "band_gap_with_spin_orbit_eV": 0.3, "least_direct_gap_with_spin_orbit_eV": 0.3}, "structure": {"cell": {"a": 4.508, "c": 18.778}, "sites": [["Rb", "4e", 0, 0, 0.1827], ["Sc", "4c", 0, 0.5, 0], ["Sb", "4e", 0, 0, 0.3949], ["O", "2a", 0, 0, 0]], "relaxed_in": "r²SCAN+rVV10", "starting_structure": "a calculated one from the Alexandria database"}, "ground_state": {"method": "r²SCAN+rVV10", "program": "dft", "energy_above_hull_meV_per_atom": 38, "band_gap_eV": 0.07, "band_gap_with_spin_orbit_eV": 0.0, "magnetic_order": "none"}, "notes_on_the_results": {"notes": ["The conduction bands are as low at Γ, to within 0.01 eV."]}, "run_times": {"this_property": ["HSE06 single point with band energies, 10 runs (7 atoms, 72 k-points): from 15 s (bands at 6 k-points) to 41 s (bands at 3 k-points) on 16 vCPUs, summing to 3.9 min.", "HSE06+SOC single point (7 atoms, 72 k-points): 2.1 min on 16 vCPUs (Intel Xeon).", "HSE06+SOC single point with band energies (7 atoms, 72 k-points, bands at 3 k-points): 3.6 min on 16 vCPUs (Intel Xeon).", "Together these used 2.5 vCPU-hours."]}}